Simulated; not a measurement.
{"formula": "PuIF", "space_group": "P4/nmm", "property": "magnetic ground state among collinear orders", "method": {"name": "r²SCAN+rVV10", "program": "dft", "known_error": "On compounds of Ce, Yb and the actinides in our tests, it told rightly whether a magnet has a net moment or is an antiferromagnet in 29 of 41, and gave moments to 30 of 43 that have no magnetic order."}, "notes": ["The moments are spins alone, and a site's is that within a sphere whose radius is about 0.4 of its atom's shortest bond.", "The values with spin–orbit coupling rest on a further run, with no atom moved and the spins started along c. All the others leave it out. A small change in an actinide's spin doesn't show that the coupling matters little.", "A partly filled 5f shell has several states in r²SCAN, and a calculation can end in one that is up to 0.1 eV per atom above the lowest, with another gap and another ranking of the magnetic orders. In our tests, r²SCAN's volumes for metals with moments on plutonium ran from 6% too small to 10% too large.", "The moments on plutonium are the spins alone, without the orbital moment, which opposes the spin and is usually as large or larger. The real moments on plutonium, and their order, may be quite different, and in many such metals they vanish. With five 5f electrons plutonium's real moment is about 1 μB at most, and with six it is zero, so a larger spin here doesn't mean a larger real moment.", "DFT can miss strong correlation in the 5f bands of plutonium, so the real states at the Fermi level may be quite different.", "Without a U, r²SCAN+rVV10 can turn an insulating oxide or halide with moments into a metal.", "r²SCAN+rVV10 can give a metal moments that are too large, or that the real one lacks, and can choose the wrong order."], "caution": "Some of these results are doubtful; see the notes after them.", "values": {"magnetic_order": "antiferromagnetic", "kind_of_order_is_decided_in_this_method": false, "net_moment_μB_per_formula_unit": 0.0, "site_moments_μB": {"Pu": [5.2, -5.2]}, "with_spin_orbit": {"sizes_of_spin_moments_μB": {"Pu": 5.02}}, "without_it_on_the_same_k_points": {"sizes_of_spin_moments_μB": {"Pu": 5.2}}, "list_of_orders": [{"order": "the ground state's order (spins opposed in all of the Pu–Pu pairs at 4.13 Å, none at 5.85 Å and none at 6.06 Å)", "energy_meV_per_magnetic_atom": -0.5}, {"order": "parallel spins", "energy_meV_per_magnetic_atom": 0}, {"order": "spins opposed in all of the Pu–Pu pairs at 4.13 Å, all at 5.85 Å and none at 6.06 Å", "energy_meV_per_magnetic_atom": 3.0}, {"order": "spins opposed in none of the Pu–Pu pairs at 4.13 Å, all at 5.85 Å and none at 6.06 Å", "energy_meV_per_magnetic_atom": 13.0}]}, "structure": {"origin_choice": 2, "cell": {"a": 4.284, "c": 7.818}, "sites": [["Pu", "2c", 0.25, 0.25, 0.1796], ["I", "2c", 0.25, 0.25, 0.6521], ["F", "2a", 0.75, 0.25, 0]], "relaxed_in": "r²SCAN+rVV10", "starting_structure": "a calculated one from the Alexandria database"}, "ground_state": {"method": "r²SCAN+rVV10", "program": "dft", "energy_above_hull_meV_per_atom": 31}, "notes_on_the_results": {"notes": ["By their coarse meshes of k-points, the list's energies can be several meV off.", "The crystal's relaxation moved far from the starting structure.", "The crystal's strongest bonds, judged by their lengths, formed layers before its relaxation, and now form a three-dimensional network.", "The magnetic order is undecided, since the lowest states are too close to rank with confidence. One of them has a net moment of 6.0 μB per formula unit, and the values are for another. Spins are opposed in all of the Pu–Pu pairs at 4.13 Å and in none at 4.28 Å. The spins form (001) layers 2.8 to 5.0 Å apart, two up and two down. The pairs that I bridges at over 140° are Pu–I–Pu at 7.82 Å (180°), all opposed.", "This is the lowest state found from 16 collinear starts. The list's distances and energies, per Pu, are from rougher runs with fewer k-points, on the structure relaxed from parallel spins. With the full k-points, and relaxed only where that promised a gain, this state lies 0.9 meV per Pu below parallel spins. Relaxing this order promised next to no gain, so its structure is the one to which the parallel start relaxed. The list leaves out further states, from +16.7 up.", "Spin–orbit coupling takes the ground state's density of states at the Fermi level from 0.71 to 0.00 per eV per atom. So large a change may come from a sharp peak, and is then unreliable."]}}